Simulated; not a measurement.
{"formula": "LaYInGa", "space_group": "P4mm", "property": "Bader charges", "method": {"name": "r²SCAN, with Bader's analysis of the density", "program": "our DFT code", "known_error": "In our tests on over 100 crystals, our DFT code's and VASP's mean charges of an element differed by 0.01 e in the median, and by about 0.3 e at most, in perchlorates, where our DFT code's match a calculation with all the electrons."}, "notes": ["A Bader charge is not an oxidation state: in a salt it's usually smaller, and in an alloy it also counts how the atoms share the space.", "Our own script averages the atoms' charges, and gives any maximum of the density on a bond between two like atoms of a non-metal or metalloid to those atoms.", "Electrons between the atoms, as in an electride, count as an atom's unless the density has a maximum there."], "structure": {"cell": {"a": 3.739, "c": 7.628}, "sites": [["La", "1a", 0, 0, 0], ["Y", "1a", 0, 0, 0.4719], ["In", "1b", 0.5, 0.5, 0.715], ["Ga", "1b", 0.5, 0.5, 0.259]], "relaxed_in": "r²SCAN", "starting_structure": "a calculated one from the Alexandria database"}, "values": {"mean_charges_e": {"La": 1.16, "Y": 1.46, "In": -1.23, "Ga": -1.39}, "mean_basin_volumes_Å3": {"La": 25.5, "Y": 17.9, "In": 33.7, "Ga": 29.6}}, "ground_state": {"method": "r²SCAN", "program": "our DFT code", "energy_above_hull_meV_per_atom": 80, "magnetic_order": "none"}, "run_times": {"this_property": ["Our DFT code, r²SCAN single point with Bader charges (4 atoms, 1,944 k-points): 45 s on 4 vCPUs (AMD EPYC)."]}}